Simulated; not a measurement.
{"formula": "MgAuZn2", "space_group": "Pmmn", "property": "optical response and colour of a metal", "method": {"name": "r²SCAN", "program": "dft", "known_error": "In our tests on 21 metals, its reflectance near 633 nm missed the measured one by 4 percentage points in the median, but by 19 to 28 in copper, TiN and AuAl₂, and in an earlier test by 38 in VN."}, "notes": ["The spectrum is that of independent particles, without local fields or spin–orbit coupling. The free electrons' damping isn't calculated, but taken as 0.1 eV. The transitions between bands are smeared by 0.1 eV, and their lifetimes, which would smooth peaks and dips, are left out.", "A reflectance is a flat surface's at normal incidence, and the colour is that of its mirror reflection in daylight. They and ε are means over polarisations. The film is free-standing and has that mean ε, and the sunlight is AM1.5G. The sphere is far smaller than the wavelength, and a value for a range is a mean over photon energy. The dip is the lowest clear local minimum from 390 to 750 nm, and its place is only rough.", "r²SCAN puts the filled d bands of Au too high, so any transitions from them begin too low, in a true metal by some tenths of an eV.", "The lowest plasmon is taken as the first energy at which ε₁ rises through zero with an ε₂ under 2, or under 5 if that zero is sharp. The strongest peak of energy loss can lie far higher. Over 8 eV ε₁ often grazes zero, so the plasmon can be many eV wide, and another zero could have counted. Its energy hasn't been tested against measurement."], "structure": {"origin_choice": 2, "cell": {"a": 4.556, "b": 5.691, "c": 4.866}, "sites": [["Mg", "2a", 0.25, 0.25, 0.1449], ["Au", "2b", 0.25, 0.75, 0.1759], ["Zn", "4e", 0.25, 0.5062, 0.6579]], "relaxed_in": "r²SCAN", "starting_structure": "a calculated one from the Alexandria database"}, "values": {"unscreened_plasma_energy_of_free_electrons_eV": 6.78, "least_unscreened_plasma_energy_over_polarisations_eV": 5.8, "polarisation_of_plasmon_and_onset": "along a", "lowest_plasmon_eV": 12.14, "interband_onset_eV": null, "reflectance_percent": {"450 nm": 73, "550 nm": 67, "633 nm": 64, "650 nm": 63}, "permittivity_at_633_nm": {"ε1": -6.8, "ε2": 27}, "dip_in_reflectance": {"wavelength_nm": 690, "reflectance_percent": 63}, "interband_ε2": {"0.5 eV": 56, "0.75 eV": 74, "1 eV": 48, "1.25 eV": 29, "1.5 eV": 22, "2 eV": 27, "3 eV": 13, "5 eV": 2.7}, "plasmonic_quality_−ε1/ε2_at_633_nm": 0.25, "colour_CIELAB": {"L*": 85, "a*": 0, "b*": -5, "C*": 5}, "sunlight_absorbed_by_an_opaque_piece_percent": 27, "daylight_through_a_10_nm_film_percent": 14, "width_of_hyperbolic_range_eV": 0.0, "absorption_of_a_small_sphere_in_water_um2_per_um3": {"400 to 700 nm": 9.7, "700 to 1350 nm": 3.7}, "mean_interband_ε2_from_800_to_2500_nm": 47}, "ground_state": {"method": "r²SCAN", "program": "dft", "energy_above_hull_meV_per_atom": 25, "magnetic_order": "none"}, "notes_on_the_results": {"notes": ["The free electrons' plasma energy is 6.78 eV (7.7 along a, 6.7 along b and 5.8 along c). The plasmon is given for light polarised along a, where the crystal conducts best. With the transitions between bands, the lowest plasmon lies at 12.14 eV, where that polarisation's ε₁ rises through zero and ε₂, with the free electrons' part, is 1.2.", "Up to 8 eV, the mean ε₂ of the transitions between bands has local peaks of 75 at 0.8 eV and 28 at 2.1 eV. For light polarised along a, the ε₂ of the transitions between bands is already over 1 at 0.3 eV, the lowest energy that is looked at, so no onset is given. A clear window, in which it stays under 1 just above the plasmon, is looked for only where the plasmon lies under 5 eV.", "At 633 nm, depending on the polarisation, it reflects 65% along a, 62% along b and 64% along c, a contrast of 4 points by the unrounded values.", "The absorption of a small sphere of it in water has no strong, clear peak between 0.5 and 5 eV, but rises to 185 μm² per μm³ by 5 eV. The sphere's plasmon needs ε₁ near −3.5 and a small ε₂.", "From 0.61 eV to 0.72 eV, ε₁ is negative for one polarisation and positive for another, and that is the widest of several such stretches. But to count as hyperbolic it has to be larger in size than ε₂ in both, and no such range is 0.05 eV wide. Within that stretch it comes nearest at 0.67 eV, where ε is −108 + 61i along a, −80 + 84i along b and 7.1 + 108i along c."]}, "run_times": {"this_property": ["r²SCAN single point with independent-particle optics (8 atoms, 490 k-points, 245-point k-mesh for the optics, 93 bands, k·p interpolation between the k-points): 57 s on 4 vCPUs (AMD EPYC)."]}}